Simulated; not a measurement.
{"formula": "FePt7Cu4", "space_group": "C2/m", "property": "plasma frequency and Fermi velocity", "method": {"name": "r²SCAN", "program": "The DFT code and BoltzTraP2 26.3.1", "known_error": "In our tests on 28 metals, its plasma frequencies missed the measured ones by 13% in the median and were mostly too high, most of all in the magnets Fe and FeSn, at 1.7 and 2.6 times the measured."}, "notes": ["BoltzTraP2 interpolated the bands from 2378 irreducible k-points. The sums over the Fermi surface are at 300 K, without spin–orbit coupling. The plasma frequency is Drude's, unscreened. All electrons are taken to have one mean free path λ, which isn't calculated. Correlations that make electrons heavier are left out.", "These are the figures of the magnetic order that is given, and can change much with that order.", "The remaining notes are on the crystal's structure and ground state.", "r²SCAN puts the magnetic metals Cr, Fe and Co too low in energy beside many of their compounds, so one that has been made can seem unstable, most of all where that element is among its competing phases.", "r²SCAN can give a metal moments that are too large, or that the real one lacks, and can choose the wrong order."], "values": {"plasma_frequency_eV": 3.91, "rms_fermi_velocity_1e5_m_per_s": 3.99, "resistivity_times_mean_free_path_1e-16_ohm_m2": 14.9, "lowest_plasma_frequency_eV": 3.21, "highest_plasma_frequency_eV": 4.53, "resistivity_times_mean_free_path_along_best_axis_1e-16_ohm_m2": 11.7, "resistivity_times_mean_free_path_along_worst_axis_1e-16_ohm_m2": 20.8, "spin_polarisation_of_current_percent": 37}, "structure": {"cell": {"a": 8.377, "b": 3.867, "c": 10.772, "beta": 106.38}, "sites": [["Fe", "2a", 0, 0, 0], ["Pt", "2c", 0, 0, 0.5], ["Pt", "4i", 0.0042, 0, 0.243], ["Pt", "4i", 0.3358, 0, 0.3387], ["Pt", "4i", 0.3375, 0, 0.0792], ["Cu", "4i", 0.3265, 0, 0.8286], ["Cu", "4i", 0.3328, 0, 0.5852]], "relaxed_in": "r²SCAN", "starting_structure": "a calculated one from the Alexandria database"}, "ground_state": {"method": "r²SCAN", "program": "dft", "energy_above_hull_meV_per_atom": 45, "magnetic_order": "ferromagnetic"}, "notes_on_the_results": {"notes": ["The plasma frequency is 4.53 eV at 12° from a, 3.88 along b and 3.21 at 12° from the normal to the ab plane, with a root mean square of 3.91.", "The resistivity times λ is 11.7 × 10⁻¹⁶ Ω m² at 10° from a, 14.6 along b and 20.8 at 10° from the normal to the ab plane, with a harmonic mean of 14.9.", "The mean plasma frequency is 3.24 eV for the majority spin and 2.19 eV for the minority spin, which add in squares. In these sums the two spins have 0.23 and 0.28 states per eV and atom, with root-mean-square velocities of 4.93 and 3.02 × 10⁵ m/s. With one relaxation time, the current's spin polarisation is 37%, in favour of the majority spin."]}, "run_times": {"this_property": ["r²SCAN single point with band energies, 15 runs (12 atoms, 784 k-points, spin-polarised): from 62 s (bands at 340 k-points) to 2.5 min (bands at 320 k-points) on 16 vCPUs (Intel Xeon), summing to 22 min.", "BoltzTraP2, band interpolation and Boltzmann transport, 4 runs (12 atoms, 17 bands): from 10 s (138 irreducible k-points) to 41 s (2,378 irreducible k-points) on 4 vCPUs (AMD EPYC), summing to 83 s.", "Together these used 5.9 vCPU-hours."]}}